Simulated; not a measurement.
{"property": "capture of carriers at a defect's level", "host": "wurtzite AlN", "formula": "AlN", "space_group": "P6_3mc", "defect": "B on a site of Al next to Ga on a site of Al", "symbol": "B_Al–Ga_Al", "level": "(+1/0)", "series": ["Capture at the levels of B_Al–Ga_Al in wurtzite AlN", "Capture at the (+1/0) level of B_Al in wurtzite AlN, alone and with a neighbouring defect", "Capture at the (+1/0) level of Ga_Al in wurtzite AlN, alone and with a neighbouring defect"], "method": "Every value is calculated by DFT, and not measured, in our plane-wave PAW DFT code. Each is under its method's name: the screened hybrid HSE06; DD-r²SCAN, which is r²SCAN with a share of 1/ε∞ = 0.236 of unscreened exact exchange; the middle-range hybrid HISS; or plain r²SCAN, whose gap is too narrow. The cell has 160 sites, on r²SCAN's lattice, with one mean-value k-point and smooth cutoffs centred on 480 eV (HSE06 and HISS) and 510 eV (DD-r²SCAN and r²SCAN). Each charge's start came from a search of many sites, shapes and spins in r²SCAN and HSE06, on an earlier build. HSE06 relaxed those starts. To find two states that a downhill path joins, one charge's structure is then given the other charge and relaxed. Each method relaxed both states at those spins, and followed each along the line through the minima, with closed shells kept unpolarised. Lower electronic states were searched for at both minima's structures, and not at the other points. The points take a looser SCF tolerance than the default, which moved a test's energy by under 0.2 meV. Where the carrier leaves its orbital on the defect, the difference of the two curves is extended as a straight line. Levels have Kumagai and Oba's correction (Phys. Rev. B 89, 195205), and count from that method's own band edges. The ions beyond the cell are added, as a second vibration that a point charge displaces, to the relaxation energies, Huang–Rhys factors, light, barriers and cross-sections. Cross-sections follow Alkauskas, Yan and Van de Walle (Phys. Rev. B 90, 075202), on each method's anharmonic curves. All take HSE06's electron–phonon coupling with the bands within 26 meV of the edge, uncorrected for the cell's charge, and a point charge's Sommerfeld factor at HSE06's harmonic mean mass. That analysis is by our own code. There is no spin–orbit coupling, dispersion term, vibrational entropy or narrowing of the gap by vibrations.", "lab_check": {"result": "This kind missed most of the marks that were set before it was compared with measurements. Only its levels passed. The figures are HSE06's, mostly for Si, Ge and GaN, and no gate oxide or silicon nitride was checked.", "levels": "Passed in HSE06 and DD-r²SCAN, and missed in the other two. 55 of 57 were found, and missed by 0.13 eV on average (10% of the gap), and by up to 0.67. DD-r²SCAN's missed by 0.13, HISS's by 0.18 and r²SCAN's by 0.28. Differences within a host missed by 0.14 eV, which is 90% of their mean size, though those over 0.2 eV had the right sign in 93% of pairs. The only three in oxides (Ga₂O₃ and ZnO) were all about 0.4 eV too shallow (34 to 71% of their depth). HSE06's gaps of GaN and AlN are 8% too narrow, and the other hybrids' 5 to 16% too wide. Oxides' gaps may be further off.", "relaxation_energies": "Missed. 20 were too large by 0.17 eV on average (53% of the measured mean), as an offset and not a factor, and the other hybrids' were larger still. In GaN about 0.07 eV of that comes from how the measured ones are defined. Changes within a host were good to 28%, and those over 0.1 eV had the right sign in 96% of pairs. Ten phonon energies were 37% too low, largely as they leave out the ions beyond the cell.", "light": "Missed. All 16 energies were too low, by 0.45 eV on average (17%; DD-r²SCAN's missed by 12% and HISS's by 11%) and by up to 1.3 in ZnO, though changes over 0.2 eV within a host all had the right sign. Ten widths in GaN were within 11% on average, but their order was unreliable.", "cross_sections": "Missed badly. 30 of 44 got a value. The 16 that release under three times their relaxation energy were off by a median factor of 10, and by up to 10⁵. The other 14 were off by a median factor of about 6,000, and by up to 10¹⁰ or more, nearly all too low, as were all 7 at attractive centres.", "barriers": "Missed. The cross-sections' own had a value for only 11, which missed by 0.02 eV on average, or as much as their size. Of the 16 classical barriers on the curves, 8 were under 0.1 eV, and the rest were 0.12 to 2.3 eV. So a high barrier or a small cross-section here doesn't show that the real capture is slow."}, "known_error": "A random sample, of 69 levels of 25 defects, was repeated in HSE06 in a cell about twice as large, at one k-point. In gaps over 2 eV the levels moved by 0.3% of the gap on average, the relaxation energies by 1.5% of their mean and the barriers by 5% of theirs. In narrower gaps those were 1.3%, 7% and 27%, the last mostly in a few cases. Cross-sections typically moved under twofold, but at worst by over 10⁵ (in Ge). By the later, fuller set of those repeats, about one in nine distances between the minima, and one in seven Huang–Rhys factors, moved by 10% or more. Searching 26 crossings in all coordinates changed their barriers by about 20% of their mean, and lowered 5 by over 0.1 eV. In a small cell, VASP's HSE06 repeated 172 sums of the two relaxation energies to 0.3% of their mean in the wider gaps, and to 0.5% in the narrower. In one more it ended in another electronic state, and was 55% higher. A barrier that rests on an extended curve is rough. Searching 61 defects again, with three times the random moves, found a lower state at 7 of their 183 stable charges (4%).", "definitions": "Q is the mass-weighted distance along the straight line from the higher charge's minimum (x = 0) to the lower's (x = 1). A charge's relaxation energy is its energy at the other's structure above its own minimum. Its phonon energy is from the cell's curvature along Q about that minimum, and its Huang–Rhys factor counts the phonons in its relaxation. A barrier on the curves is the least classical energy at which the two states meet, with the carrier at its band's edge. Tunnelling or a crossing off the line can make a real activation energy far lower, and a repulsive centre's field adds to it. Marcus's is (released − λ)²/4λ, for the mean relaxation energy λ, where the two are within twofold. A capture is inverted if it releases more than the final charge's relaxation energy. Light's energies are vertical ones, between the level and that band's edge. They're given where they lie in the gap and both charges keep the carrier on the defect, and don't show that it glows. A width is at half height, for a Gaussian. It takes one vibration along the line for all those in the cell, and so is narrower than they would give wherever soft and stiff ones both take part. A cross-section is for direct capture by many phonons alone, into one final structure, and is the coefficient over √(3kT/m), with the density-of-states mass. It leaves out capture through excited or hydrogen-like states, other vibrations, Auger capture and light, so a real one can be far larger. The carrier is taken to be in its band, though many oxides trap holes by themselves. A host's atom between the sites, with an empty site beside it, has sometimes just swung aside by about 1 Å, with its bonds whole. A small v is a vacancy.", "notes_with_values_in_HSE06_unless_they_name_another_method": ["Some of these results are doubtful; see the notes after them."], "band_gap_eV": {"HSE06": 5.59, "DD-r²SCAN": 6.65, "HISS": 6.62, "r²SCAN": 4.91}, "level_above_valence_band_eV": {"HSE06": 0.53, "DD-r²SCAN": 1.19, "HISS": 1.14, "r²SCAN": 0.06}, "distance_between_the_minima_u½Å": {"HSE06": 3.09, "DD-r²SCAN": 3.11, "HISS": 3.16, "r²SCAN": 2.98}, "longest_move_of_an_atom_Å": {"HSE06": 0.51, "DD-r²SCAN": 0.51, "HISS": 0.52, "r²SCAN": 0.5}, "part_of_each_relaxation_energy_from_ions_beyond_the_cell_eV": 0.2, "states": [{"charge": 1, "net_spin_μB": 1, "structure_in_HSE06": "One Ga lies on a 4-fold site of Al, with 4 N at 1.93 to 2.04 Å. One B lies 0.52 Å from a 4-fold site of Al, with 3 N at 1.52 to 1.53 Å. Those two atoms are 3.11 Å apart.", "relaxation_is_a_rough_one_from_an_extended_curve_in": "HSE06, DD-r²SCAN, HISS and r²SCAN", "relaxation_energy_eV": {"HSE06": 1.68, "DD-r²SCAN": 2.08, "HISS": 2.31, "r²SCAN": 1.45}, "phonon_energy_meV": {"HSE06": 48, "DD-r²SCAN": 51, "HISS": 51, "r²SCAN": 48}, "Huang_Rhys_factor": {"HSE06": 32.0, "DD-r²SCAN": 39.0, "HISS": 43.0, "r²SCAN": 28.0}}, {"charge": 0, "net_spin_μB": 0, "structure_in_HSE06": "One Ga lies on a 4-fold site of Al, with 4 N at 1.93 to 1.98 Å. One B lies on a 4-fold site of Al, with 4 N at 1.66 to 1.68 Å. Those two atoms are 3.06 Å apart.", "relaxation_energy_eV": {"HSE06": 1.49, "DD-r²SCAN": 1.46, "HISS": 1.5, "r²SCAN": 1.37}, "phonon_energy_meV": {"HSE06": 69, "DD-r²SCAN": 67, "HISS": 69, "r²SCAN": 66}, "Huang_Rhys_factor": {"HSE06": 20.0, "DD-r²SCAN": 21.0, "HISS": 21.0, "r²SCAN": 20.0}}], "electron_capture": {"reaction": "B_Al–Ga_Al(+1) + e⁻ → B_Al–Ga_Al(0)", "centre": "attractive", "energy_released_eV": {"HSE06": 5.06, "DD-r²SCAN": 5.45, "HISS": 5.48, "r²SCAN": 4.85}, "barrier_on_the_curves_eV": {"HSE06": "over 2.5", "DD-r²SCAN": "over 2.5", "HISS": "over 2.5", "r²SCAN": "over 2.5"}, "Marcus's_barrier_eV": {"HSE06": 1.91, "DD-r²SCAN": 1.91, "HISS": 1.68, "r²SCAN": 2.09}, "emitted_light_eV": {"HSE06": 3.57, "DD-r²SCAN": 4.0, "HISS": 3.98, "r²SCAN": 3.47}, "its_width_at_0_K_eV": {"HSE06": 0.48, "DD-r²SCAN": 0.48, "HISS": 0.48, "r²SCAN": 0.47}, "doubts_on_the_cross_section": "In HSE06 the capture releases over three times its relaxation energy, where one vibration gives far too little, and other routes usually take over. An attractive centre often captures much faster through its hydrogen-like states.", "direct_multiphonon_cross_section_at_300_K_cm²": {"HSE06": "under 1e-24", "DD-r²SCAN": "under 1e-24", "HISS": "under 1e-24", "r²SCAN": "under 1e-24"}, "in_HSE06": {"coupling_eV_per_u½Å": 0.015, "coupling_taken_at": "B_Al–Ga_Al(+1)", "Sommerfeld_factor_at_300_K": 11.0}}, "hole_capture": {"reaction": "B_Al–Ga_Al(0) + h⁺ → B_Al–Ga_Al(+1)", "centre": "neutral", "energy_released_eV": {"HSE06": 0.53, "DD-r²SCAN": 1.19, "HISS": 1.14, "r²SCAN": 0.06}, "barrier_rests_on_an_extended_curve_in": "HSE06, DD-r²SCAN, HISS and r²SCAN", "Marcus's_barrier_eV": {"HSE06": 0.17, "DD-r²SCAN": 0.05, "HISS": 0.08, "r²SCAN": 0.32}, "absorbed_light_that_frees_the_carrier_eV": {"HSE06": 2.02, "DD-r²SCAN": 2.65, "HISS": 2.64, "r²SCAN": 1.43}, "direct_multiphonon_cross_section_at_300_K_cm²": {"HSE06": 1.6e-19, "DD-r²SCAN": 9.4e-17, "HISS": 7e-18, "r²SCAN": 6e-22}, "its_range_among_the_hybrids_in_decades": 2.8, "in_HSE06": {"coupling_eV_per_u½Å": 0.03, "coupling_taken_at": "B_Al–Ga_Al(+1)", "Sommerfeld_factor_at_300_K": 1.0, "coefficient_at_300_K_cm³_per_s": 1.5e-12, "cross_section_cm²": {"150 K": 2.4e-22, "450 K": 3.3e-18}, "its_activation_energy_near_300_K_eV": 0.22}}, "agreement_between_methods": {"the_level_lies": {"in the gap's lower half": "HSE06, DD-r²SCAN, HISS and r²SCAN"}, "the_lower_barrier_on_the_curves_is": {"the hole's": "HSE06, DD-r²SCAN, HISS and r²SCAN"}, "the_electron's_capture_is": {"inverted": "HSE06, DD-r²SCAN, HISS and r²SCAN"}, "the_hole's_capture_is": {"not inverted": "HSE06, DD-r²SCAN, HISS and r²SCAN"}, "range_of_λ_among_the_hybrids_as_percent_of_its_mean": 18}, "atoms_in_HSE06": {"orbital_that_takes_the_carrier": "By Löwdin's projections at x = 0.4 and one k-point, which can make like atoms differ, it has 60% on N7 (mostly p), and 4% on the half of the atoms that is furthest from the defect.", "bonds_and_near_distances_that_change_most_Å_from_+1_to_0": ["N7–B1 2.695 → 1.676", "N2–B1 1.524 → 1.669", "N1–B1 1.520 → 1.659", "N3–B1 1.526 → 1.661", "N3–Al1 1.991 → 1.918", "N1–Ga1 2.035 → 1.982"], "columns": "atom | place at x = 0, in Å from the defect's middle | move to x = 1, in Å | moments at x = 0 and 1, in μB | Bader charges likewise", "nearest_atoms": ["Ga1 | 1.53 -0.25 -0.08 | 0.00 0.01 -0.02 | 0.00 0.00 | 1.68 1.67", "B1 | -1.53 0.25 0.08 | 0.01 -0.48 -0.15 | 0.01 0.00 | 2.23 2.17", "N1 | -0.23 0.62 -0.61 | 0.04 -0.05 -0.03 | 0.01 0.00 | -2.23 -2.19", "N2 | -2.86 0.60 -0.59 | -0.04 -0.05 -0.04 | 0.01 0.00 | -2.41 -2.39", "N3 | -1.52 -0.15 1.55 | 0.00 -0.08 0.04 | 0.02 0.00 | -2.41 -2.40", "N4 | 1.59 -2.07 -0.72 | 0.01 0.00 0.00 | 0.00 0.00 | -2.27 -2.28", "N5 | 1.58 -0.23 1.85 | 0.00 0.00 -0.01 | 0.00 0.00 | -2.28 -2.29", "N6 | 3.14 0.67 -0.70 | 0.01 0.00 0.00 | 0.00 0.00 | -2.27 -2.28", "N7 | -1.52 -2.30 -0.79 | 0.00 0.48 0.17 | 0.70 0.00 | -1.75 -2.39", "Al1 | -1.52 -2.00 2.30 | 0.00 -0.01 0.02 | 0.00 0.00 | 2.48 2.48", "Al2 | -1.52 -2.06 -2.68 | 0.00 0.08 0.12 | 0.03 0.00 | 2.49 2.48"]}, "curves_in_HSE06": {"columns": "x | Q in u½Å | the cell's energy in eV above its own minimum, of B_Al–Ga_Al(+1) | of B_Al–Ga_Al(0). Brackets mark a point that the curve leaves out, as one charge's electrons are changing their state there or before it, and a dash one that wasn't obtained.", "points": ["-0.94 | -2.92 | 2.597 | 4.992", "-0.69 | -2.15 | 1.400 | 3.611", "-0.46 | -1.42 | 0.605 | 2.588", "-0.24 | -0.74 | 0.160 | 1.859", "0.00 | 0.00 | 0.000 | 1.286", "0.20 | 0.62 | 0.102 | 0.927", "0.40 | 1.24 | 0.372 | 0.633", "0.60 | 1.85 | 0.707 | 0.367", "0.80 | 2.47 | (0.896) | 0.127", "1.00 | 3.09 | (0.786) | 0.000", "1.23 | 3.80 | (1.165) | 0.405", "1.27 | 3.93 | (1.367) | 0.614", "1.37 | 4.24 | (2.191) | 1.462", "1.46 | 4.50 | (3.391) | 2.692"]}, "host_crystal": {"primitive_cell_Å": ["3.1071 0.0000 0.0000", "-1.5536 2.6908 0.0000", "0.0000 0.0000 4.9789"], "supercell_matrix": [[-4, 0, 0], [1, -2, 2], [2, 5, 0]], "nearest_image_Å": 12.4, "means_over_directions_in_r²SCAN": {"optical_permittivity": 4.24, "static_permittivity": 8.23, "mean_longitudinal_optical_phonon_meV": 113}, "masses_of_one_band_and_valley_in_HSE06": {"electron": {"density_of_states": 0.3, "harmonic_mean": 0.3}, "hole": {"density_of_states": 1.6, "harmonic_mean": 0.64}}}, "notes_on_the_results": {"notes_with_values_in_HSE06_unless_they_name_another_method": ["In HISS the carrier changes its orbital on the defect between the minima. The curves keep to one orbital, so barriers beyond that change are less sure."]}, "run_times": ["HSE06 relaxation and search for lower electronic states in our DFT code, 3 runs (160 atoms): 18 to 25 s each on one H100.", "HSE06 in our DFT code: both charges' relaxations, the points of both curves, and the searches for lower electronic states (160 atoms): 152 s on one H100.", "HSE06 relaxation of the perfect supercell, and band edges in the primitive cell, in our DFT code (160 atoms): 16 s on one H200.", "HSE06 electron–phonon couplings with the band edges in our DFT code (160 atoms): 67 s on one H100.", "DD-r²SCAN in our DFT code: both charges' relaxations, the points of both curves, and the searches for lower electronic states (160 atoms): 162 s on one H100.", "DD-r²SCAN relaxation of the perfect supercell, and band edges in the primitive cell, in our DFT code (160 atoms): 17 s on one H200.", "HISS in our DFT code: both charges' relaxations, the points of both curves, and the searches for lower electronic states (160 atoms): 181 s on one H100.", "HISS relaxation of the perfect supercell, and band edges in the primitive cell, in our DFT code (160 atoms): 34 s on one H200.", "r²SCAN in our DFT code: both charges' relaxations, the points of both curves, and the searches for lower electronic states (160 atoms): 578 s on 32 vCPUs (AMD EPYC 9755).", "r²SCAN relaxation of the perfect supercell, and band edges in the primitive cell, in our DFT code (160 atoms): 12 s on one H200."]}